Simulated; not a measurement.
{"fragment": "P2", "formula": "P2", "face": "NbSi₂(10-12)", "about": "Part of a survey of atoms and small clusters of C, B, Si and P, some with N or O, which a precursor or co-reactant might leave in the thermal atomic layer deposition of NbSi2 on itself. The slab was cut from the crystal at rev-vdW-DF2's lattice (a = 4.810, c = 6.607 Å), and is 7.6 Å thick, with its lowest 52% of atoms held and Si outermost. In rev-vdW-DF2 it had the lowest surface energy, by only 1 to 3%, of 24 endings of 6 low-index faces that aren't polar, each in its smallest cell, at chemical potentials midway between those of the film's equilibria with its two neighbouring solids. In rev-vdW-DF2's tests of this slab with Cl, CO and an adatom, a finer k-mesh than the energies' moved an energy of adsorption by up to 0.006 eV (0.5%), a wider cell (where the site was the same) by 0.01 eV (1.0%), and more held layers by 0.03 eV (2.5%), where the percentages are of those energies' mean size.", "method": "Plane-wave PAW DFT. rev-vdW-DF2 made the structures and vibrations, from starts that learned potentials proposed, and r²SCAN+rVV10, optB88-vdW and RPBE are single points on those structures. optB88-vdW is close kin to rev-vdW-DF2, so their agreement shows little, and RPBE has no dispersion, so it binds large fragments too weakly. A star marks what is adsorbed. Each fragment is alone in its cell on a clean face, where a film that grows is crowded and rough. Energies are electronic, with no zero-point energy unless they say so. The slab is Nb27Si60, with its lowest 45 atoms held, in a cell of 1.53 nm² by 22.5 Å, with a dipole correction. Its k-mesh is 2×2 shifted for structures and 3×3 shifted for energies, which are extrapolated from a Gaussian smearing of 0.2 eV. Each energy had a search for lower electronic states. rev-vdW-DF2's also tested for a magnet, and the other methods have spin only where it found one. Free molecules and solids were relaxed in rev-vdW-DF2 too, in cells and meshes of their own, and each method has one cutoff for them and the slab. Atoms count as bonded within 1.22 times the sum of their covalent radii plus 0.1 Å, and hollows of different stacking aren't told apart. Wavenumbers are with the slab held still, so by the reduced mass the stretch of a bond to one of its atoms is too low, by up to about half where that atom is much the lighter.", "search": "The learned potential PET-MAD relaxed 40 starts, which were made by docking it at random sites. It then tried 16 changes to the lowest. Another learned potential relaxed 48 more starts. DFT relaxed 2 of the proposed structures.", "known_errors": ["Against 9 binding energies of H, O and small molecules on Ru, Rh and Ir, derived from measurements, the mean absolute error was 0.33 eV (29% of the mean size) in rev-vdW-DF2, 0.49 (43%) in r²SCAN+rVV10, 0.33 (29%) in optB88-vdW and 0.29 (25%) in RPBE. In rev-vdW-DF2, all of them were too strong. RPBE's error is mostly that of NH₃ and two alkanes, which it binds too weakly or not at all. In rev-vdW-DF2, 7 differences between them of over 0.2 eV (0.61 on average) were 25% off, and 100% had the right sign. So rev-vdW-DF2 missed our pass mark (0.2 eV and 25%, with differences under 50% off and 85% right in sign). Trends between faces are barely tested. No measured case had a halogen, a precursor or a large ligand, or was on Mo or a compound.", "No measured case had B, Si, P, a bare cluster or a C–C scission, and the error in an energy of formation grows with each atom.", "A random 75 early fragments were searched again, about three times as hard and from another seed. In rev-vdW-DF2 that found a state over 0.1 eV lower (3% of a mean formation energy) in 6 of them, by at most 0.8 eV. The larger ones among them had had about 50 to 65 starts on PET-MAD, where later ones have 112."], "first_starts_that_became_something_else_on_PET-MAD": {"2 P*": 5}, "formation_energy_eV": {"reaction": "2 PH3(g) → P2* + 3 H2(g)", "rev-vdW-DF2": -2.75, "r²SCAN+rVV10": -2.76, "optB88-vdW": -2.67, "RPBE": -1.95, "range": "0.81 eV, 32% of their mean size (0.09 eV without RPBE)", "signs": "agree"}, "formation_energy_per_atom_eV": {"rev-vdW-DF2": -1.37, "r²SCAN+rVV10": -1.38, "optB88-vdW": -1.34, "RPBE": -0.98}, "in_rev-vdW-DF2": {"bonded": "P to 1 Nb and 2 Si; P to 2 Nb and 1 Si", "bonds_to_the_slab_Å": {"P1–Si(s)": [2.29, 2.34], "P1–Nb(s)": [2.71], "P2–Si(s)": [2.32], "P2–Nb(s)": [2.53, 2.63]}, "own_bonds_Å": {"P1–P2": 2.28}, "bader_charge_e": -1.48, "bader_charges_e": {"P1": -0.78, "P2": -0.7}, "work_function_eV": {"clean": 4.98, "with_it": 4.92}, "d_band_centre_of_the_bonded_atoms_when_clean_eV": 0.6, "largest_move_of_a_slab_atom_Å": 1.09, "wavenumbers_cm-1": "183 237 257 265 303 342", "poses_and_their_eV_above_it_on_the_structures_mesh": [["P to 1 Nb and 2 Si; P to 2 Nb and 1 Si", 0.0], ["P to 2 Nb and 1 Si; P to 1 Nb and 2 Si", 0.42]], "structure_Å": "P1 0.00 0.00 0.87; P2 1.02 -2.01 0.54; Nb(s) -0.28 -1.14 -1.58; Si(s) 0.74 1.56 -0.64; Si(s) -2.21 0.00 0.11; Nb(s) 2.85 -2.26 -1.18; Si(s) -0.61 -3.54 -0.08"}, "notes_on_the_results": {"doubts": ["It moves an atom of the slab by 1.09 Å, so it doesn't simply lie on the face as that was cut."]}, "run_times": ["a search for a fragment's poses with the learned potential PET-MAD (89 atoms): 141 s on 16 vCPUs (AMD EPYC).", "relaxations with a learned potential, and not DFT (89 atoms): 6 s on one shared H100.", "rev-vdW-DF2 relaxation of a slab, 3 runs (87 to 89 atoms): 33 to 195 s each on 16 vCPUs (AMD EPYC, Intel Xeon).", "rev-vdW-DF2 single point on a slab, with a search for lower electronic states, 3 runs (87 to 89 atoms): 16 to 595 s each on 16 vCPUs (AMD EPYC, Intel Xeon).", "r²SCAN+rVV10 single point on a slab, with a search for lower electronic states, 2 runs (87 to 89 atoms): 126 to 399 s each on 16 vCPUs (AMD EPYC, Intel Xeon).", "optB88-vdW single point on a slab, with a search for lower electronic states, 2 runs (87 to 89 atoms): 36 to 41 s each on 16 vCPUs (AMD EPYC).", "RPBE single point on a slab, with a search for lower electronic states, 2 runs (87 to 89 atoms): 31 to 46 s each on 16 vCPUs (AMD EPYC, Intel Xeon).", "rev-vdW-DF2 force constants of an adsorbate by finite differences in the DFT code (89 atoms): 219 s on 16 vCPUs (Intel Xeon)."]}